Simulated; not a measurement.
{"formula": "Zn2SeS", "space_group": "P-4m2", "property": "point defect", "of": {"defect": "interstitial S"}, "method": {"name": "HSE06 supercell at one k-point, with the atoms held where r²SCAN left them after a search in PBEsol, and corrected for its size", "program": "VASP 6.6.1, with our DFT code for the band gap and the permittivities, and pydefect 0.10.1 for the correction", "known_error": "This sort of defect wasn't checked systematically, but donors' levels deeper than 0.1 eV were 0.3 eV from measured ones on average, and anion vacancies' 0.5 eV."}, "notes": ["VASP then ran HSE06 on six of the defect's structures and on the perfect cell, with the atoms held. Those are the states that were stable in r²SCAN or might become so, and the hybrid hasn't tested any other charge. The valence-band top is the perfect cell's highest level, moved by r²SCAN's step from its k-point to the true top, and the gap of 2.8 eV is HSE06's by our DFT code.", "Each charge's spin was chosen at a k-point that splits degenerate levels, and in PBEsol unless another came close there, so a higher one may be the true one. Only its likeliest places were calculated, so a lower one may have been missed. Only the nearest neighbours are listed, so longer bonds may be left out.", "The remaining notes are on the crystal's structure and ground state.", "The gap in r²SCAN is typically 20 to 30% too narrow, by our tests."], "caution": "Some of these results are doubtful; see the notes after them.", "values": {"host_band_gap_eV": 2.76, "stable_charges": [2, 1, 0], "transition_levels": [{"charges": "+2/+1", "above_valence_band_eV": 0.01, "below_conduction_band_eV": 2.75}, {"charges": "+1/0", "above_valence_band_eV": 0.45, "below_conduction_band_eV": 2.31}]}, "structure": {"cell": {"a": 3.909, "c": 5.527}, "sites": [["Zn", "2g", 0, 0.5, 0.2629], ["Se", "1a", 0, 0, 0], ["S", "1c", 0.5, 0.5, 0.5]], "relaxed_in": "r²SCAN", "starting_structure": "a calculated one from the Materials Project"}, "ground_state": {"method": "r²SCAN", "program": "our DFT code", "energy_above_hull_meV_per_atom": 10, "magnetic_order": "none"}, "notes_on_the_results": {"notes": ["Charges from +2 to −2 were calculated, in a supercell of 48 atoms whose images lie 10.3 Å apart. There, at one mean-value k-point, away from Γ, VASP relaxed 16 defect structures with PBEsol, and then, with r²SCAN, the best at each charge that the defect held. A relaxation stops, often at its first step in the second functional, once it is predicted to gain under 4 meV more in the first or 8 meV in the second, and that gain is counted. One that runs out of steps may have up to 50 meV left. The size correction (after Kumagai and Oba) uses a static permittivity of 9.0.", "As the Fermi level rises through the gap, the defect's charge goes from +2 to +1, then 0. (+2/+1) lies 0.01 eV above the valence-band top and 2.75 eV below the conduction-band bottom. (+1/0) lies 0.45 eV above the valence-band top and 2.31 eV below the conduction-band bottom. No negative state was found to be stable in the gap (though the crossing (0/−2) lies only 0.05 eV inside the conduction band).", "Counting from the valence-band top, the study from r²SCAN's energies, in the same gap, has (+1/0) at 0.53 eV; (0/−2) at 2.68 eV.", "At a charge of 0, it has 1 S at 2.02 Å and 2 Zn at 2.28 to 2.32 Å, and one S atom has moved 1.1 Å away from it. At a charge of +1, with one unpaired electron and 64% of the atoms' spin on two S, it has 1 S at 1.96 Å and 2 Zn at 2.36 Å, and one S atom has moved 1.0 Å away from it. At a charge of +2, it has 2 Se at 2.25 Å and 1 Zn at 2.28 Å, and one Zn atom has moved 1.1 Å away from it.", "That near the valence-band top, and at so high a charge, (+2/+1) may not lie in the gap at all, given the error of the correction for the cell's size.", "HSE06 often makes so wide a gap too narrow, by a few tenths of an eV or, in the widest, by over 2 eV, so levels may lie further from one edge or both than is given, and one just inside the true gap may be missed."]}, "run_times": {"this_property": ["Our DFT code, r²SCAN single point (4 atoms, 96 k-points): 10 s on 4 vCPUs (AMD EPYC 7R43).", "Our DFT code, HSE06 single point (4 atoms, 108 k-points): 9 s on 16 vCPUs (Intel Xeon).", "Our DFT code, r²SCAN single point with band energies (4 atoms, 216 k-points, bands at 4 k-points): 4 s on 4 vCPUs (AMD EPYC 9R45).", "Our DFT code, r²SCAN DFPT Γ-point phonons, permittivity and Born charges with their ground state (4 atoms, 245 k-points, further k-points of its own for the field's response): 20 s on 4 vCPUs (AMD EPYC 9R45).", "pydefect, finite-size charge corrections, 25 runs: 2 to 3 s each on 4 vCPUs, summing to 55 s.", "Its runs, timed or not, include those on the perfect crystal, and the semilocal search for the defect's structures."]}}